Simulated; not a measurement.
{"formula": "Rb2Y2SeS3", "space_group": "P3m1", "property": "refractive index and optical absorption", "method": {"name": "r²SCAN+rVV10 by independent particles, moved to HSE06's gap, without excitons, local fields, phonons or spin–orbit coupling", "program": "dft", "known_error": "In our tests on 54 crystals with direct gaps over 1.2 eV, it missed the refractive index measured below the gap by 3% on average, while Abbe numbers were about a quarter too high, and absorption near the edge was often only half the measured."}, "notes": ["The onsets share the error of HSE06's gap. In our tests on 150 semiconductors to which it gave 1 to 4 eV, HSE06 missed the measured gap by 0.3 eV on average, and was up to about 1 eV too narrow in ionic ones.", "The remaining notes are on the crystal's structure and ground state.", "The gap in r²SCAN+rVV10 is typically 20 to 30% too narrow, by our tests."], "structure": {"cell": {"a": 4.078, "c": 15.388}, "sites": [["Rb", "1a", 0, 0, 0], ["Rb", "1b", "1/3", "2/3", 0.4923], ["Y", "1c", "2/3", "1/3", 0.246], ["Y", "1c", "2/3", "1/3", 0.7541], ["Se", "1a", 0, 0, 0.6489], ["S", "1a", 0, 0, 0.3411], ["S", "1b", "1/3", "2/3", 0.1507], ["S", "1b", "1/3", "2/3", 0.8486]], "relaxed_in": "r²SCAN+rVV10", "starting_structure": "a calculated one from the Open Quantum Materials Database"}, "values": {"refractive_index_at_long_wavelengths": 2.17, "electronic_permittivity": 4.7, "refractive_index_at_589_nm": 2.27, "refractive_index_at_589_nm_by_polarisation": {"across c": 2.31, "along c": 2.2}, "birefringence_at_long_wavelengths": 0.078, "birefringence_at_589_nm": 0.101, "abbe_number": 15, "onset_of_direct_absorption_at_1_per_μm_eV": 3.67, "onset_above_band_gap_eV": 0.78, "onset_of_direct_absorption_at_10_per_μm_eV": 3.89, "direct_absorption_at_589_nm_per_μm": 0, "efficiency_of_an_ideal_solar_cell_0.5_μm_thick_by_direct_absorption_percent": 0.5}, "ground_state": {"method": "r²SCAN+rVV10", "program": "dft", "energy_above_hull_meV_per_atom": 5, "magnetic_order": "none"}, "notes_on_the_results": {"notes": ["Every transition is moved up by 0.61 eV, which makes the least direct gap 3.67 eV, as in HSE06. The band gap in HSE06 is 2.89 eV, and without phonons nothing is absorbed between the two.", "The transition across r²SCAN+rVV10's least direct gap, at M, is allowed: its Kane energy 2|p|²/m is 1.10 eV, as a mean over polarisations (1.7 across c and 0.00 along c).", "Some polarisation reaches 1 per μm at 3.67 eV, and at 3.86 eV all of them do, a spread of 0.19 eV. By axis, it is first reached at 3.67 eV across c and 3.86 eV along c.", "Up to 11 eV, the mean ε₂, smoothed by 0.1 eV, has peaks of 5.9 at 4.6 eV and 7.3 at 6.9 eV.", "Sunlight (AM1.5G) offers 2.5 mA/cm² above the band gap of 2.89 eV, of which a film 500 nm thick on a mirror, with no reflection at its front, absorbs 0.2 by direct transitions. With only the radiative loss of a perfect absorber with that gap, a film's efficiency would be 0.5%. With so indirect a gap a real film also absorbs with a phonon's help, as silicon does, and could be far more efficient.", "Spin–orbit coupling, which is left out, narrows the band gap by 0.12 eV, but hardly changes the least direct one."]}, "run_times": {"this_property": ["HSE06 single point (8 atoms, 72 k-points): 16 s on 16 vCPUs (Intel Xeon).", "r²SCAN+rVV10 single point with independent-particle optics (8 atoms, 98 k-points, 87 bands, k·p interpolation between the k-points): 60 s on 4 vCPUs (Intel Xeon).", "r²SCAN+rVV10 single point with independent-particle optics (8 atoms, 98 k-points, 1 k-point for the optics, 28 empty bands): 46 s on 4 vCPUs (Intel Xeon).", "Together these used 11 vCPU-minutes."]}}